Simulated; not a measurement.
{"property": "binding of a point defect to a dislocation", "host": "Si", "host_structure": "diamond-cubic", "dislocation": "30° Shockley partial", "burgers_vector": "1/6⟨112⟩, 2.22 Å long", "line": "⟨110⟩", "glide_plane": "{111}", "form": "glide set, with its core atoms paired along the line", "defect": "B in place of Si", "series": ["Substitutes for Si, and its vacancy, at the 30° Shockley partial in Si, by defect", "B in place of Si at the dislocations of Si, by dislocation", "Substitutional B at the 30° Shockley partial in diamond-cubic elements, by host"], "definition": "The defect's energy in the perfect crystal less that at its best place found at the core, each over the same cell without it, so that a positive value means attraction. The defect is defined by the atoms added and removed, and may take any shape. The main value has the Fermi level at the middle of each method's own gap, and on each side the charge that HSE06 makes stable there, among those found. The cores' own bands keep their filling.", "cell": "A periodic cell of 576 atoms, 15.4 Å long along the line, has two straight dislocations of opposite sign, joined by a ribbon of intrinsic stacking fault. Each lies 18 Å from the nearest other, and the cell was strained to cancel its mean stress, except along the line. One dislocation takes the defect.", "method": "Plane-wave PAW DFT in our DFT code, at 0 K, with no vibrations or spin–orbit coupling. Every run has a cutoff of 330 eV (the middle of its fade, and below the program's default for many elements) and Gaussian smearing of 0.01 eV. r²SCAN relaxed the structures, at its own lattice. The values in HSE06 and a dielectric-dependent r²SCAN hybrid (8.5% exact exchange, which is 1/ε∞ in r²SCAN) are single points on those. Each supercell's energy follows our DFT code's search for lower electronic states, magnetic ones included. The reference is a perfect supercell of 576 atoms with the same length along the line. Forces are under 0.02 eV/Å, at the k-point (¼, ¼, ¼). Charged cells have Kumagai and Oba's correction, with r²SCAN's static permittivity (a mean of 11.7), and the two cells are aligned by the potential at the atoms farthest from the cores. A charge counts only where our own test finds its carriers bound to the defect, and not spread through the cell or along a core. A carrier that only a hybrid's own relaxation would trap is missed.", "search": "At the core the learned potential PET-MAD made 79 relaxations, from unlike sites and from random leaps. At each charge of the main search another learned potential relaxed 59 starts. DFT relaxed 11 structures: the lowest of those and some sites picked for their strain or bonding, and at other charges its own lowest and some with a bond opened. The perfect crystal was searched likewise, with 3 in DFT.", "known_errors": "This kind of calculation missed its small check against measurements. In Si, r²SCAN binds neutral O 44% and neutral B 90% more strongly than measured, and neutral Au 53% more weakly, though measurements average over sites. A weaker check of sites, mostly against images of nitride alloys, passed with 9 of 10: in eight cases in GaN, AlN and diamond (four from one experiment) r²SCAN puts the solute on the observed side of the core, as its size alone would, and in GaN it picks the dislocation that gathers more Al, but not the one that gathers more Mg. Binding energies in other hosts, and the charge levels, are unchecked. In 15 repeats, a cell with 1.8 times the atoms changed r²SCAN's binding by 0.025 eV (3%) on average, and by up to 0.08 eV (20%) for a charged dopant in GaAs. In 5, a longer line changed it by 0.016 eV (1%) on average. In 29 random cases, two searches from different seeds, one twice as wide and neither with exchanges of atoms, gave main values within 0.05 eV in 25. For a vacancy and an interstitial in SiC they differed by 0.6 and 0.7 eV (19 and 66%). In 6 cases the energy at some charge differed by over 0.1 eV, so the other charges and the levels are less sure. On 67 bindings in 14 semiconductors, r²SCAN in VASP differed by 0.024 eV (2%) on average, and at most by 0.18 eV (43%), for Cu in InP. That leaves out five in which VASP ended in another spin state, and those in which it gave no value. In 58 tests of r²SCAN, PBEsol and RPBE on small cells, these settings gave forces within 0.5% of those at 600 eV with the default cores.", "charge": {"at_the_core": -1, "in_the_perfect_crystal": -1}, "binding_energy_eV": {"r²SCAN": 0.25, "HSE06": 0.26, "dielectric-dependent r²SCAN hybrid": 0.26}, "agreement": "All find attraction. They span 0.01 eV, or 4% of their mean size.", "by_charge": {"+1": {"r²SCAN at the core": "leaves holes in a band", "r²SCAN in the perfect crystal": "leaves holes in a band"}, "0": {"r²SCAN at the core": "leaves holes in a band", "r²SCAN in the perfect crystal": "leaves holes in a band"}, "−1": {"r²SCAN at the core": "4 Si at 2.03–2.08 Å, 0.0 μB", "r²SCAN in the perfect crystal": "4 Si at 2.08 Å, 0.0 μB", "binding_eV": {"r²SCAN": 0.25, "HSE06": 0.26}}}, "charge_levels": {"about": "Transitions between the charges that count, in eV above the perfect crystal's valence edge, so with no shallow, hydrogen-like ones. HSE06 has only the charges that r²SCAN makes stable in or near its gap, at the core or in the crystal. The core's are given only within the window in which the clean core stays neutral, as judged by the clean array's bands and by opening a bond to trap two carriers.", "r²SCAN": {"crystal's_gap": 0.77, "in_the_perfect_crystal": "none found", "window": [0.14, 0.73], "at_the_core": "none found", "binding_eV_with_the_Fermi_level_at_the_window's_ends": [0.25, 0.25]}, "HSE06": {"crystal's_gap": 1.15, "in_the_perfect_crystal": "none found", "window": [0.16, 1.11], "at_the_core": "none found", "binding_eV_with_the_Fermi_level_at_the_window's_ends": [0.26, 0.26]}}, "by_place": {"about": "r²SCAN's binding at each unlike place that it relaxed, with the charge −1 there and in the perfect crystal.", "columns": ["x from the core's middle (Å)", "y", "the clean site's volume (% over the crystal's)", "nearest atoms", "binding (eV)"], "rows": [[-1.1, 3.9, -5.0, "4 Si at 2.03–2.08 Å", 0.25], [2.3, 3.8, -2.9, "4 Si at 2.04–2.10 Å", 0.17], [0.0, 3.1, -0.4, "4 Si at 2.06–2.07 Å", 0.16], [-9.5, -8.8, 0.1, "4 Si at 2.08–2.09 Å", -0.01, "between the dislocations"], [0.1, 0.8, 1.1, "4 Si at 2.03–2.18 Å", -0.13], [-1.9, -0.2, 8.3, "4 Si at 2.10–2.11 Å", -0.22]]}, "structures_in_r²SCAN": {"about": "Of the main states. Atoms are given in Å from the guest, with z along the line, and at the core y normal to {111}. The crystal's nearest neighbours are 2.36 Å apart. A Löwdin charge depends on its basis, and suits only a comparison of the two places.", "clean_core": {"period_ang": 7.7, "in_7.70_ang_of_line": {"rings_of_3_4_5_or_7_atoms": {"5": 3}, "atoms_without_their_four_usual_neighbours": {}}, "shortest_and_longest_bonds_ang": {"Si–Si": [2.31, 2.46]}, "least_and_greatest_bond_angle_deg": [90, 126]}, "at_the_core": {"ang_from_the_core's_middle": 4.1, "side": "the extra half-plane's (compressed)", "clean_site's_Voronoi_volume_percent_over_the_crystal's": -5.0, "clean_site's_neighbours": {"Si": 4}, "electron's_potential_energy_at_the_clean_site_over_the_far_atoms'_eV": 0.22, "nearest_atoms": "4 Si at 2.03–2.08 Å", "ang_off_its_site": 0.01, "host_atoms_that_moved_over_0.3_bonds": 0, "Lowdin_charge_e": -0.79, "moment_added_to_the_cell_muB": 0.0, "charge_correction_eV": 0.06, "atoms": ["B 0.00 0.00 0.00", "Si 0.00 2.03 0.00", "Si 1.01 -0.74 1.61", "Si -1.88 -0.83 0.15", "Si 0.99 -0.73 -1.67", "Si 1.14 -3.05 1.16", "Si 1.09 -3.05 -1.28", "Si -3.18 -0.17 -1.72", "Si -1.05 2.95 -1.89", "Si -1.06 2.95 1.91", "Si 2.18 2.95 -0.12", "Si 3.27 -0.10 1.69", "Si 0.08 -0.17 3.76", "Si -3.18 -0.17 2.04", "Si 0.08 -0.17 -3.79", "Si -2.05 -3.22 0.29", "Si 3.24 -0.11 -2.08"]}, "in_the_perfect_crystal": {"nearest_atoms": "4 Si at 2.08 Å", "ang_off_its_site": 0.0, "host_atoms_that_moved_over_0.3_bonds": 0, "Lowdin_charge_e": -0.76, "moment_added_to_the_cell_muB": 0.0, "charge_correction_eV": 0.06, "atoms": ["B 0.00 0.00 0.00", "Si -1.96 -0.69 0.00", "Si 0.00 2.08 0.00", "Si 0.98 -0.69 1.70", "Si 0.98 -0.69 -1.70", "Si -2.19 -3.07 0.00", "Si -1.08 3.08 1.87", "Si -1.08 3.08 -1.87", "Si -3.27 -0.01 1.87", "Si -3.27 -0.01 -1.87", "Si 2.16 3.08 0.00", "Si 1.09 -3.07 1.90", "Si 3.26 -0.01 1.90", "Si 1.09 -3.07 -1.90", "Si 3.26 -0.01 -1.90", "Si 0.01 -0.01 3.78", "Si 0.01 -0.01 -3.78"]}}, "run_times": ["r²SCAN relaxation of the host alone in the dipole's cell, with a search for lower electronic states, in our DFT code (576 atoms): 293 s on 32 vCPUs (AMD EPYC).", "a search of a defect's sites and shapes, with the learned potential PET-MAD, 2 runs (576 atoms): 214 to 271 s each on 16 vCPUs (AMD EPYC).", "r²SCAN relaxation of the defect in the dipole's cell, with a search for lower electronic states, in our DFT code, 11 runs (576 atoms): 375 to 1,027 s each on 32 vCPUs (AMD EPYC).", "relaxations with a learned potential, and not DFT, 6 runs (576 atoms): 5 to 12 s each on one shared H100.", "HSE06 single point of the defect in the dipole's cell, with a search for lower electronic states, in our DFT code (576 atoms): 47 s on one H100.", "HSE06 single point of the host alone in the dipole's cell, with a search for lower electronic states, in our DFT code (576 atoms): 46 s on one H100.", "r²SCAN relaxation of carriers that the clean core traps, in the dipole's cell, with a search for lower electronic states, in our DFT code, 2 runs (576 atoms): 335 to 360 s each on 32 vCPUs (AMD EPYC).", "dielectric-dependent r²SCAN hybrid single point of the defect in the dipole's cell, with a search for lower electronic states, in our DFT code (576 atoms): 64 s on one H200.", "dielectric-dependent r²SCAN hybrid single point of the host alone in the dipole's cell, with a search for lower electronic states, in our DFT code (576 atoms): 57 s on one H200.", "r²SCAN relaxation of the host alone in the perfect supercell, with a search for lower electronic states, in our DFT code (576 atoms): 321 s on 32 vCPUs (AMD EPYC).", "r²SCAN relaxation of the defect in the perfect supercell, with a search for lower electronic states, in our DFT code, 3 runs (576 atoms): 310 to 708 s each on 32 vCPUs (AMD EPYC).", "HSE06 single point of the defect in the perfect supercell, with a search for lower electronic states, in our DFT code (576 atoms): 45 s on one H200.", "HSE06 single point of the host alone in the perfect supercell, with a search for lower electronic states, in our DFT code (576 atoms): 47 s on one H100.", "dielectric-dependent r²SCAN hybrid single point of the defect in the perfect supercell, with a search for lower electronic states, in our DFT code (576 atoms): 60 s on one H200.", "dielectric-dependent r²SCAN hybrid single point of the host alone in the perfect supercell, with a search for lower electronic states, in our DFT code (576 atoms): 56 s on one H200."]}